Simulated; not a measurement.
{"formula": "Li5GaO4", "space_group": "Pbca", "property": "lattice thermal conductivity", "of": {"temperature_K": 300}, "method": {"name": "the phonons' Boltzmann equation with three-phonon, four-phonon and isotope scattering, and wave-like tunnelling between branches, on forces from r²SCAN", "program": "The DFT code, phono3py 4.13 and FourPhonon 1.3, with our own scripts for the force constants", "known_error": "In our test of r²SCAN near 300 K on 44 crystals that are bonded in three dimensions, it lay typically 13% above single crystals' measured values and 50% above polycrystals', and one in ten was off by a factor of 2."}, "notes": ["The conductivity is a mean over directions, for the perfect lattice as it is at 0 K, whether or not that survives to this temperature.", "The force constants were fitted to the forces in 36 randomly displaced supercells, with Born charges found by perturbation theory with r²SCAN.", "The strongest bonds set the cubic forces' share, which says little of a loosely held atom.", "The carriers' medians are weighted by the heat that each mode carries, and that of the free path needn't be the product of the other two. These medians follow whichever modes still carry the heat, so more scattering can raise them.", "Branches are counted from the lowest at each wavevector.", "The phonons' mesh has 125 wavevectors, and a listed mode's share of the heat is that of all its equivalent wavevectors together. The modes nearest Γ also stand for the longer waves that the mesh misses, so their shares, and those of the lowest frequencies, depend on the mesh.", "Tunnelling between branches is in the conductivity, and is left out of the shares of the heat and of the medians.", "Wavevectors q are in the reciprocal axes of the conventional cell.", "The remaining notes are on the crystal's structure and ground state.", "The gap in r²SCAN is typically 20 to 30% too narrow, by our tests."], "values": {"conductivity_W_per_m_K": 6.2, "conductivity_by_axis_W_per_m_K": {"a": 6.4, "b": 6.2, "c": 6.0}, "isotopically_pure_conductivity_W_per_m_K": 6.2, "conductivity_in_100_nm_grains_W_per_m_K": 4.1, "conductivity_by_axis_within_one_100_nm_grain_W_per_m_K": {"a": 4.3, "b": 4.1, "c": 3.9}, "frequency_below_which_heat_is_carried_in_100_nm_grains_cm-1": {"50%": 83, "90%": 142}, "percent_of_heat_by_the_lowest_three_branches_in_100_nm_grains": 65, "lattice_thermal_diffusivity_mm2_per_s": 2.0, "isochoric_heat_capacity_MJ_per_m3_K": 3.15, "heat_carriers": {"median_free_path_nm": 47, "median_speed_km_per_s": 3.9, "median_lifetime_ps": 9.4, "percent_of_heat_capacity_that_carries_half_the_heat": 0.4}, "frequency_below_which_heat_is_carried_cm-1": {"50%": 73, "90%": 124}, "percent_of_heat_by_frequency_cm-1": {"0 to 40": 14, "40 to 60": 27, "60 to 80": 23, "80 to 100": 14, "100 to 120": 11, "120 to 140": 5, "140 to 160": 3, "over 160": 4}, "percent_of_heat_by_branch": {"1": 31, "2": 21, "3": 23, "4": 4, "5": 6, "6": 2, "7 to 240": 12}, "modes_that_carry_the_most_heat": [{"branch": 3, "at": "q = (0, 0, 1/5)", "equivalent_wavevectors": 2, "frequency_cm-1": 50, "speed_km_per_s": 6.6, "lifetime_ps": 27, "percent_of_heat": 3.6}, {"branch": 3, "at": "q = (1/5, 0, 0)", "equivalent_wavevectors": 2, "frequency_cm-1": 52, "speed_km_per_s": 6.9, "lifetime_ps": 25, "percent_of_heat": 3.6}, {"branch": 1, "at": "q = (0, 1/5, 1/5)", "equivalent_wavevectors": 4, "frequency_cm-1": 40, "speed_km_per_s": 3.8, "lifetime_ps": 47, "percent_of_heat": 3.5}, {"branch": 1, "at": "q = (1/5, 1/5, 0)", "equivalent_wavevectors": 4, "frequency_cm-1": 41, "speed_km_per_s": 3.9, "lifetime_ps": 42, "percent_of_heat": 3.3}, {"branch": 3, "at": "q = (0, 1/5, 0)", "equivalent_wavevectors": 2, "frequency_cm-1": 50, "speed_km_per_s": 6.8, "lifetime_ps": 23, "percent_of_heat": 3.1}, {"branch": 1, "at": "q = (1/5, 0, 1/5)", "equivalent_wavevectors": 4, "frequency_cm-1": 40, "speed_km_per_s": 3.8, "lifetime_ps": 39, "percent_of_heat": 2.9}, {"branch": 1, "at": "q = (1/5, 1/5, 1/5)", "equivalent_wavevectors": 8, "frequency_cm-1": 51, "speed_km_per_s": 3.9, "lifetime_ps": 19, "percent_of_heat": 2.6}, {"branch": 2, "at": "q = (1/5, 1/5, 1/5)", "equivalent_wavevectors": 8, "frequency_cm-1": 52, "speed_km_per_s": 3.9, "lifetime_ps": 18, "percent_of_heat": 2.6}], "heat_capacity_weighted_anharmonic_linewidth_percent_of_frequency": 2.2, "cubic_forces_at_classical_thermal_displacements_percent_of_harmonic": 20, "four_phonon_percent_of_heat_carrying_phonons_scattering": 3, "tunnelling_percent_of_conductivity": 13}, "structure": {"cell": {"a": 9.046, "b": 9.135, "c": 9.115}, "sites": [["Li", "8c", 0.1032, 0.1568, 0.1184], ["Li", "8c", 0.1044, 0.6465, 0.8729], ["Li", "8c", 0.127, 0.1211, 0.8543], ["Li", "8c", 0.164, 0.1202, 0.3927], ["Li", "8c", 0.1401, 0.6063, 0.6113], ["Ga", "8c", 0.1175, 0.6175, 0.1453], ["O", "8c", -0.0005, 0.7439, 0.0325], ["O", "8c", 0.0131, 0.0049, 0.2497], ["O", "8c", 0.2385, 0.7453, 0.2491], ["O", "8c", 0.2446, 0.5338, 0.0083]], "relaxed_in": "r²SCAN", "starting_structure": "a measured one from the Crystallography Open Database"}, "ground_state": {"method": "r²SCAN", "program": "dft", "energy_above_hull_meV_per_atom": 0, "magnetic_order": "none"}, "notes_on_the_results": {"notes": ["The conductivity would be 3% higher without four-phonon scattering, and unchanged in the relaxation-time approximation.", "Our own correction for the longest sound waves, which phono3py's mesh samples poorly, gives 16% of the conductivity.", "The grains' walls are taken to scatter every phonon. The conductivity in grains includes 0.80 W/(m K) of tunnelling, which was calculated again with the walls' scattering added to the modes' widths. The values by axis within one grain include tunnelling.", "Tunnelling isn't calculated again for the mean values without four-phonon scattering and with one isotope of each element, but is held at 0.80 W/(m K).", "By the fitted force constants, the lowest optical mode at Γ is 121 cm⁻¹, with 63% of its kinetic energy on Ga, 25% on O and 12% on Li; and the lowest mode of the waves that double the cell, at q = (0, 0, 1/2), is 78 cm⁻¹, moving the atoms mostly along b, with 47% of its kinetic energy on Ga, 34% on O and 19% on Li. A mode can be low because its atoms are heavy, so these shares needn't show which atom is held most loosely.", "A separate calculation of its harmonic spectrum, by frozen waves, found no imaginary mode at its own wavevectors."]}, "run_times": {"this_property": ["Drawing of randomly displaced supercells: 10 s on 4 vCPUs (AMD EPYC).", "r²SCAN single point, 40 runs: from 10 s (240 atoms, 1 k-point) to 76 s (400 atoms, 2 k-points) on 16 vCPUs, summing to 19 min.", "r²SCAN DFPT permittivity and Born charges with their ground state (80 atoms, 3×3×3 k-mesh, further k-points of its own for the field's response): 30 s on 16 vCPUs (AMD EPYC).", "phono3py and FourPhonon, phonon Boltzmann transport with three-phonon scattering and randomly sampled four-phonon processes, after a fit of force constants to given forces (80 atoms, 125 three-phonon q-points): 33 min on 32 vCPUs (AMD EPYC).", "Together these used 23 vCPU-hours."]}}